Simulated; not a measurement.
{"formula": "Mg5Au2Zn", "space_group": "Pbam", "property": "orbital make-up of the electronic states", "method": {"name": "r²SCAN, with Löwdin's projections of the states", "program": "our DFT code", "known_error": "In our tests on 61 crystals, our DFT code and VASP agreed within 0.05 eV on a centre and 1 point on a share nine times in ten, but another choice of orbitals often changes a share by 10 to 60% of itself, and typically moves a centre by 0.1 eV, or by 0.3 for an early metal's d and 0.7 for a metal's p."}, "notes": ["Our DFT code projects the states on free atoms' orbitals, made orthogonal by Löwdin's method, and our own script averages over energy, so counts and shares are approximate.", "A shell's centre is the mean energy of the middle 80% of its filled states, over all its element's atoms, and its marks are the means around their 10% and 90% points. Its count includes its share of the bonds, so a formally empty shell has one too.", "In our tests against measurement (in arXiv:1505.05245 and arXiv:2007.11150), r²SCAN put the d states of Zn and Cd 1.6 to 3.2 eV too high.", "Energies are from the Fermi level, and states are counted down to −12 eV, or −17 for Zn 3d. A shell may have gaps between its marks, so its centre is a mean and needn't be a level. Weight in a distant band can pull a mark far out, and the centre too.", "Densities of states are of both spins, and are converged to about 5%, except beside narrow peaks and in dips. Those at the Fermi level are averaged over about 0.1 eV, so beside a steep edge they take in its tail.", "These states are calculated without spin–orbit coupling, which would split Au 5d."], "caution": "Some of these results are doubtful; see the notes after them.", "structure": {"cell": {"a": 5.819, "b": 11.245, "c": 4.461}, "sites": [["Mg", "2a", 0, 0, 0], ["Mg", "4g", 0.1112, 0.2647, 0], ["Mg", "4h", 0.1731, 0.6114, 0.5], ["Au", "4h", 0.1546, 0.8644, 0.5], ["Zn", "2c", 0, 0.5, 0]], "relaxed_in": "r²SCAN", "starting_structure": "a calculated one from the Alexandria database"}, "values": {"filled_shells": {"Au 5d": {"electrons_per_atom": 9.8, "centre_eV": -5.09, "lower_mark_eV": -5.7, "upper_mark_eV": -4.3}, "Zn 3d": {"electrons_per_atom": 10.0, "centre_eV": -7.7, "lower_mark_eV": -7.8, "upper_mark_eV": -7.6}}, "states_at_the_fermi_level_per_eV_per_atom": 0.29, "mean_states_per_eV_per_atom_in_ranges_from_the_fermi_level": {"−1.5 to 0 eV": 0.31, "−0.3 to 0 eV": 0.3, "0 to 0.3 eV": 0.29, "0 to 1.5 eV": 0.27}, "shares_at_the_fermi_level_percent": {"Au 5d": 3, "the rest": 97}, "states_at_the_fermi_level_per_eV_per_atom_of_its_element": {"Au 5d": 0.035, "Zn 3d": 0.004}}, "ground_state": {"method": "r²SCAN", "program": "our DFT code", "energy_above_hull_meV_per_atom": 60, "magnetic_order": "none"}, "notes_on_the_results": {"notes": ["Within 1.5 eV of the Fermi level the density of states, per eV and atom and averaged over about 0.1 eV, is highest (0.33) at −0.90 eV. Within 1.5 eV of the Fermi level it is lowest (0.25) at +0.50 eV.", "The rest of the states lies in shells that aren't named, such as most elements' outer s, or in no orbital, as between the atoms. At the Fermi level it is so large that the named shells are a poor description. Most metals' empty p shells aren't projected on, so their neighbours' counts and shares take in part of that weight."]}, "run_times": {"this_property": ["Our DFT code, r²SCAN single point with density of states (16 atoms, 192 k-points, 990-point k-mesh for the density of states): 79 s on 16 vCPUs (Intel Xeon)."]}}